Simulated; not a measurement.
{"material": "amorphous Sc₀.₉Ca₀.₁O₁.₄₅ on 4H-SiC", "family": "amorphous insulators on GaN and silicon carbide", "design": {"channel": "4H-SiC", "host": "Sc", "guest": "Ca", "share": 0.1, "nitrogen": 0}, "what": "one periodic stack of amorphous Sc₀.₉Ca₀.₁O₁.₄₅ and 4H-SiC(0001), with two interfaces", "formula": "Ca4Sc36C120H24O70Si120", "method": "Quenched from the melt with the learned potential PET-MAD, and partly relaxed in r²SCAN with the channel's inner planes held. The barriers use this stack's line-up, HSE06 edges for the channel, and dielectric-dependent PBE0 edges for the vibrating glass. The channel is two mirrored halves, whose backs are capped with hydrogen and face each other across a gap.", "check_against_measurements": {"summary": "Barriers for holes were compared with 18 photoemission values from three groups, mostly of simple oxides on GaN. A change of insulator within one group's values was 0.63 eV off, against 1.03 eV for predicting no change, but among the metal oxides alone it was hardly better than predicting no change. Barriers for electrons failed the same check (1.6 eV off, no better than no change), and oxynitrides, the interface's own dipole and the other properties are unchecked.", "properties": {"barrier for holes": {"bar": "missed, with an error in a change of 0.63 eV, where 0.5 was allowed and predicting no change gives 1.03", "least_change_taken_as_resolved": "0.65 eV"}}, "failed": {"barrier for electrons": "an error in a change of 1.63 eV, against a bar of 0.50 and 1.60 for predicting no change"}}, "known_limit": "Against 12 measured cases on GaN and SiC, ten of this method's conduction edges were within about 0.8 eV, as often high as low. MgO's was about 3 eV too low, and that of an oxide of Al and Ti 1.5 eV too high. So a change in the barrier for electrons between insulators was no better than predicting none.", "caveats": ["By our own rule, a cell is partly crystallised if its cations' strongest Bragg peak is over half a perfect crystal's. Glassy ones have 0.15 to 0.4 of it, and some lie between.", "The hybrid's gaps of these glasses can miss those of real films by about 2 eV either way. Silica's is 9.9 eV against a measured 8.9 (Afanas'ev and Stesmans, 2000), and MgO's barriers on GaN are 2.3 eV for holes and 0.1 for electrons, against a measured 1.2 and 2.8 (Supardan and colleagues, 2019)."], "quench_ps": 13.8, "partly_crystallised": false, "strongest_bragg_peak_of_the_cations": 0.496, "barriers_ev": {"electrons": 0.492, "holes": 2.442}, "r2scan_gap_at_one_k_point_ev": 1.987, "largest_force_left_ev_angstrom": 0.104, "structure_from_learned_potential": {"lattice_angstrom": [[9.228, 5.328, 0.0], [-9.228, 5.328, 0.0], [0.0, 0.0, 46.458]], "sites_fractional": [["Si", 0.0025, 0.5035, 0.5908], ["Si", 0.168, 0.8362, 0.5899], ["Si", 0.0013, 0.0051, 0.5905], ["Si", 0.1677, 0.3374, 0.5914], ["Si", 0.3337, 0.6709, 0.5906], ["Si", 0.3368, 0.1703, 0.5913], ["Si", 0.4992, 0.5032, 0.5901], ["Si", 0.6677, 0.8347, 0.5902], ["Si", 0.5016, 0.0029, 0.5903], ["Si", 0.6656, 0.3365, 0.5911], ["Si", 0.8331, 0.6684, 0.5893], ["Si", 0.8352, 0.1684, 0.5903], ["C", 0.1674, 0.6698, 0.5764], ["C", 0.3351, 0.0027, 0.577], ["C", 0.1699, 0.1711, 0.5774], ["C", 0.3324, 0.5034, 0.577], ["C", 0.5005, 0.8361, 0.5768], ["C", 0.5001, 0.3355, 0.5766], ["C", 0.6671, 0.6687, 0.5761], ["C", 0.8346, 0.0022, 0.5763], ["C", 0.6677, 0.1697, 0.5774], ["C", 0.8341, 0.5008, 0.5769], ["C", 0.0012, 0.8369, 0.5769], ["C", 0.001, 0.3359, 0.5771], ["Si", 0.1667, 0.6671, 0.5358], ["Si", 0.3337, 0.0005, 0.536], ["Si", 0.1675, 0.1678, 0.5363], ["Si", 0.3328, 0.5004, 0.5361], ["Si", 0.4998, 0.8337, 0.536], ["Si", 0.4998, 0.3335, 0.536], ["Si", 0.6667, 0.667, 0.5357], ["Si", 0.8336, 0.0003, 0.5359], ["Si", 0.6668, 0.1672, 0.5362], ["Si", 0.8332, 0.4997, 0.5361], ["Si", 0.0001, 0.8341, 0.5359], ["Si", 0.0002, 0.3338, 0.5362], ["C", 0.1667, 0.5, 0.5222], ["C", 0.3333, 0.8333, 0.5222], ["C", 0.1667, 1.0, 0.5222], ["C", 0.3333, 0.3333, 0.5222], ["C", 0.5, 0.6667, 0.5222], ["C", 0.5, 0.1667, 0.5222], ["C", 0.6667, 0.5, 0.5222], ["C", 0.8333, 0.8333, 0.5222], ["C", 0.6667, 1.0, 0.5222], ["C", 0.8333, 0.3333, 0.5222], ["C", 0.0, 0.6667, 0.5222], ["C", 0.0, 0.1667, 0.5222], ["Si", 0.1667, 0.5, 0.4815], ["Si", 0.3333, 0.8333, 0.4815], ["Si", 0.1667, 1.0, 0.4815], ["Si", 0.3333, 0.3333, 0.4815], ["Si", 0.5, 0.6667, 0.4815], ["Si", 0.5, 0.1667, 0.4815], ["Si", 0.6667, 0.5, 0.4815], ["Si", 0.8333, 0.8333, 0.4815], ["Si", 0.6667, 1.0, 0.4815], ["Si", 0.8333, 0.3333, 0.4815], ["Si", 0.0, 0.6667, 0.4815], ["Si", 0.0, 0.1667, 0.4815], ["C", 0.1667, 0.6667, 0.4679], ["C", 0.3333, 0.0, 0.4679], ["C", 0.1667, 0.1667, 0.4679], ["C", 0.3333, 0.5, 0.4679], ["C", 0.5, 0.8333, 0.4679], ["C", 0.5, 0.3333, 0.4679], ["C", 0.6667, 0.6667, 0.4679], ["C", 0.8333, 0.0, 0.4679], ["C", 0.6667, 0.1667, 0.4679], ["C", 0.8333, 0.5, 0.4679], ["C", 0.0, 0.8333, 0.4679], ["C", 0.0, 0.3333, 0.4679], ["Si", 0.1667, 0.6667, 0.4273], ["Si", 0.3333, 0.0, 0.4273], ["Si", 0.1667, 0.1667, 0.4273], ["Si", 0.3333, 0.5, 0.4273], ["Si", 0.5, 0.8333, 0.4273], ["Si", 0.5, 0.3333, 0.4273], ["Si", 0.6667, 0.6667, 0.4273], ["Si", 0.8333, 0.0, 0.4273], ["Si", 0.6667, 0.1667, 0.4273], ["Si", 0.8333, 0.5, 0.4273], ["Si", 0.0, 0.8333, 0.4273], ["Si", 0.0, 0.3333, 0.4273], ["C", 1.0, 0.5, 0.4138], ["C", 0.1667, 0.8333, 0.4138], ["C", 0.0, 0.0, 0.4138], ["C", 0.1667, 0.3333, 0.4138], ["C", 0.3333, 0.6667, 0.4138], ["C", 0.3333, 0.1667, 0.4138], ["C", 0.5, 0.5, 0.4138], ["C", 0.6667, 0.8333, 0.4138], ["C", 0.5, 1.0, 0.4138], ["C", 0.6667, 0.3333, 0.4138], ["C", 0.8333, 0.6667, 0.4138], ["C", 0.8333, 0.1667, 0.4138], ["Si", 1.0, 0.5, 0.3731], ["Si", 0.1667, 0.8333, 0.3731], ["Si", 0.0, 0.0, 0.3731], ["Si", 0.1667, 0.3333, 0.3731], ["Si", 0.3333, 0.6667, 0.3731], ["Si", 0.3333, 0.1667, 0.3731], ["Si", 0.5, 0.5, 0.3731], ["Si", 0.6667, 0.8333, 0.3731], ["Si", 0.5, 1.0, 0.3731], ["Si", 0.6667, 0.3333, 0.3731], ["Si", 0.8333, 0.6667, 0.3731], ["Si", 0.8333, 0.1667, 0.3731], ["C", 0.1667, 0.6667, 0.3595], ["C", 0.3333, 0.0, 0.3595], ["C", 0.1667, 0.1667, 0.3595], ["C", 0.3333, 0.5, 0.3595], ["C", 0.5, 0.8333, 0.3595], ["C", 0.5, 0.3333, 0.3595], ["C", 0.6667, 0.6667, 0.3595], ["C", 0.8333, 0.0, 0.3595], ["C", 0.6667, 0.1667, 0.3595], ["C", 0.8333, 0.5, 0.3595], ["C", 0.0, 0.8333, 0.3595], ["C", 0.0, 0.3333, 0.3595], ["H", 0.1667, 0.6667, 0.3365], ["H", 0.3333, 0.0, 0.3365], ["H", 0.1667, 0.1667, 0.3365], ["H", 0.3333, 0.5, 0.3365], ["H", 0.5, 0.8333, 0.3365], ["H", 0.5, 0.3333, 0.3365], ["H", 0.6667, 0.6667, 0.3365], ["H", 0.8333, 0.0, 0.3365], ["H", 0.6667, 0.1667, 0.3365], ["H", 0.8333, 0.5, 0.3365], ["H", 0.0, 0.8333, 0.3365], ["H", 0.0, 0.3333, 0.3365], ["Si", 0.9976, 0.5028, 0.9999], ["Si", 0.1693, 0.8353, 0.0014], ["Si", 0.0001, 0.9953, 0.9973], ["Si", 0.1689, 0.333, 0.0001], ["Si", 0.3342, 0.6679, 0.0001], ["Si", 0.335, 0.1699, 0.0016], ["Si", 0.5023, 0.5017, 0.0002], ["Si", 0.6671, 0.8348, 0.9976], ["Si", 0.5012, 0.0042, 0.0001], ["Si", 0.6669, 0.3338, 0.0009], ["Si", 0.8316, 0.6653, 0.0013], ["Si", 0.8333, 0.1681, 0.9979], ["C", 0.1673, 0.6671, 0.0136], ["C", 0.3347, 0.0027, 0.0142], ["C", 0.1646, 0.1648, 0.0128], ["C", 0.3346, 0.5005, 0.0135], ["C", 0.5004, 0.8356, 0.0126], ["C", 0.5014, 0.3356, 0.0142], ["C", 0.6665, 0.6686, 0.0134], ["C", 0.8356, 0.0013, 0.0114], ["C", 0.6684, 0.1679, 0.0136], ["C", 0.8322, 0.4995, 0.0142], ["C", 0.0002, 0.8324, 0.0136], ["C", 0.0013, 0.3349, 0.0122], ["Si", 0.1667, 0.6666, 0.0543], ["Si", 0.3338, 0.0004, 0.0546], ["Si", 0.1655, 0.1659, 0.0539], ["Si", 0.3336, 0.5002, 0.0542], ["Si", 0.5003, 0.8339, 0.0537], ["Si", 0.5004, 0.3339, 0.0546], ["Si", 0.6665, 0.6673, 0.054], ["Si", 0.8338, 0.0002, 0.053], ["Si", 0.6672, 0.1666, 0.0541], ["Si", 0.8332, 0.4998, 0.0546], ["Si", 0.9998, 0.8335, 0.0542], ["Si", 0.0, 0.3333, 0.0536], ["C", 0.1667, 0.5, 0.0676], ["C", 0.3333, 0.8333, 0.0676], ["C", 0.1667, 1.0, 0.0676], ["C", 0.3333, 0.3333, 0.0676], ["C", 0.5, 0.6667, 0.0676], ["C", 0.5, 0.1667, 0.0676], ["C", 0.6667, 0.5, 0.0676], ["C", 0.8333, 0.8333, 0.0676], ["C", 0.6667, 1.0, 0.0676], ["C", 0.8333, 0.3333, 0.0676], ["C", 0.0, 0.6667, 0.0676], ["C", 0.0, 0.1667, 0.0676], ["Si", 0.1667, 0.5, 0.1084], ["Si", 0.3333, 0.8333, 0.1084], ["Si", 0.1667, 1.0, 0.1084], ["Si", 0.3333, 0.3333, 0.1084], ["Si", 0.5, 0.6667, 0.1084], ["Si", 0.5, 0.1667, 0.1084], ["Si", 0.6667, 0.5, 0.1084], ["Si", 0.8333, 0.8333, 0.1084], ["Si", 0.6667, 1.0, 0.1084], ["Si", 0.8333, 0.3333, 0.1084], ["Si", 0.0, 0.6667, 0.1084], ["Si", 0.0, 0.1667, 0.1084], ["C", 0.1667, 0.6667, 0.122], ["C", 0.3333, 0.0, 0.122], ["C", 0.1667, 0.1667, 0.122], ["C", 0.3333, 0.5, 0.122], ["C", 0.5, 0.8333, 0.122], ["C", 0.5, 0.3333, 0.122], ["C", 0.6667, 0.6667, 0.122], ["C", 0.8333, 0.0, 0.122], ["C", 0.6667, 0.1667, 0.122], ["C", 0.8333, 0.5, 0.122], ["C", 0.0, 0.8333, 0.122], ["C", 0.0, 0.3333, 0.122], ["Si", 0.1667, 0.6667, 0.1626], ["Si", 0.3333, 0.0, 0.1626], ["Si", 0.1667, 0.1667, 0.1626], ["Si", 0.3333, 0.5, 0.1626], ["Si", 0.5, 0.8333, 0.1626], ["Si", 0.5, 0.3333, 0.1626], ["Si", 0.6667, 0.6667, 0.1626], ["Si", 0.8333, 0.0, 0.1626], ["Si", 0.6667, 0.1667, 0.1626], ["Si", 0.8333, 0.5, 0.1626], ["Si", 0.0, 0.8333, 0.1626], ["Si", 0.0, 0.3333, 0.1626], ["C", 1.0, 0.5, 0.176], ["C", 0.1667, 0.8333, 0.176], ["C", 0.0, 0.0, 0.176], ["C", 0.1667, 0.3333, 0.176], ["C", 0.3333, 0.6667, 0.176], ["C", 0.3333, 0.1667, 0.176], ["C", 0.5, 0.5, 0.176], ["C", 0.6667, 0.8333, 0.176], ["C", 0.5, 1.0, 0.176], ["C", 0.6667, 0.3333, 0.176], ["C", 0.8333, 0.6667, 0.176], ["C", 0.8333, 0.1667, 0.176], ["Si", 1.0, 0.5, 0.2168], ["Si", 0.1667, 0.8333, 0.2168], ["Si", 0.0, 0.0, 0.2168], ["Si", 0.1667, 0.3333, 0.2168], ["Si", 0.3333, 0.6667, 0.2168], ["Si", 0.3333, 0.1667, 0.2168], ["Si", 0.5, 0.5, 0.2168], ["Si", 0.6667, 0.8333, 0.2168], ["Si", 0.5, 1.0, 0.2168], ["Si", 0.6667, 0.3333, 0.2168], ["Si", 0.8333, 0.6667, 0.2168], ["Si", 0.8333, 0.1667, 0.2168], ["C", 0.1667, 0.6667, 0.2304], ["C", 0.3333, 0.0, 0.2304], ["C", 0.1667, 0.1667, 0.2304], ["C", 0.3333, 0.5, 0.2304], ["C", 0.5, 0.8333, 0.2304], ["C", 0.5, 0.3333, 0.2304], ["C", 0.6667, 0.6667, 0.2304], ["C", 0.8333, 0.0, 0.2304], ["C", 0.6667, 0.1667, 0.2304], ["C", 0.8333, 0.5, 0.2304], ["C", 0.0, 0.8333, 0.2304], ["C", 0.0, 0.3333, 0.2304], ["H", 0.1667, 0.6667, 0.2534], ["H", 0.3333, 0.0, 0.2534], ["H", 0.1667, 0.1667, 0.2534], ["H", 0.3333, 0.5, 0.2534], ["H", 0.5, 0.8333, 0.2534], ["H", 0.5, 0.3333, 0.2534], ["H", 0.6667, 0.6667, 0.2534], ["H", 0.8333, 0.0, 0.2534], ["H", 0.6667, 0.1667, 0.2534], ["H", 0.8333, 0.5, 0.2534], ["H", 0.0, 0.8333, 0.2534], ["H", 0.0, 0.3333, 0.2534], ["O", 0.8043, 0.7197, 0.7859], ["Sc", 0.9882, 0.6626, 0.6504], ["Sc", 0.0173, 0.4624, 0.8104], ["Sc", 0.3447, 0.3286, 0.9377], ["Sc", 0.165, 0.0145, 0.6518], ["Ca", 0.1327, 0.0279, 0.8772], ["O", 0.8303, 0.6563, 0.966], ["Sc", 0.7292, 0.5535, 0.711], ["O", 0.1789, 0.845, 0.9659], ["O", 0.6963, 0.6778, 0.6814], ["O", 0.0198, 0.8423, 0.677], ["Sc", 0.1873, 0.5091, 0.655], ["Sc", 0.9008, 0.6236, 0.8699], ["O", 0.8221, 0.1764, 0.9629], ["O", 0.5232, 0.4518, 0.9113], ["O", 0.8358, 0.1598, 0.6257], ["O", 0.849, 0.2212, 0.7311], ["O", 0.3186, 0.7484, 0.8578], ["O", 0.6689, 0.1626, 0.6794], ["O", 0.1829, 0.3404, 0.9639], ["Sc", 0.4203, 0.377, 0.7673], ["O", 0.3396, 0.1793, 0.9661], ["O", 0.2969, 0.238, 0.8024], ["O", 0.7799, 0.6502, 0.8419], ["O", 0.9186, 0.7254, 0.7276], ["O", 0.8264, 0.0234, 0.6805], ["O", 0.327, 0.6785, 0.6261], ["O", 0.9917, 0.5067, 0.855], ["O", 0.2037, 0.8045, 0.7454], ["O", 0.653, 0.3382, 0.6265], ["Sc", 0.677, 0.0284, 0.7132], ["O", 0.7496, 0.3971, 0.7283], ["O", 0.1684, 0.6873, 0.6762], ["Ca", 0.3863, 0.6389, 0.8132], ["O", 0.6657, 0.3357, 0.9653], ["O", 0.0171, 0.5178, 0.6261], ["Ca", 0.5069, 0.6712, 0.9344], ["O", 0.0846, 0.8592, 0.7972], ["O", 0.5011, 0.5067, 0.6246], ["O", 0.4928, 0.0584, 0.9093], ["O", 0.6568, 0.8259, 0.9632], ["O", 0.0048, 0.2817, 0.7894], ["O", 0.5336, 0.3579, 0.6795], ["Sc", 0.1557, 0.8239, 0.7048], ["O", 0.1911, 0.4272, 0.8363], ["Sc", 0.6875, 0.5104, 0.8086], ["Sc", 0.2151, 0.8311, 0.8233], ["O", 0.7017, 0.3402, 0.9092], ["O", 0.5033, 0.4955, 0.9646], ["Sc", 0.5137, 0.1907, 0.6571], ["O", 0.1691, 0.8391, 0.6259], ["O", 0.5744, 0.3404, 0.8446], ["O", 0.6662, 0.8407, 0.6249], ["O", 0.16, 0.3423, 0.6269], ["O", 0.9772, 0.0238, 0.7377], ["O", 0.6772, 0.8426, 0.7261], ["Sc", 0.991, 0.7099, 0.7665], ["O", 0.4953, 0.7798, 0.7763], ["O", 0.4982, 0.0234, 0.9648], ["Sc", 0.1522, 0.4946, 0.9458], ["O", 0.2457, 0.3236, 0.7442], ["Sc", 0.6709, 0.1824, 0.9395], ["Sc", 0.7177, 0.2735, 0.7593], ["O", 0.0221, 0.3512, 0.6778], ["Sc", 0.4364, 0.1808, 0.8173], ["Sc", 0.5312, 0.6942, 0.6953], ["Sc", 0.678, 0.9931, 0.6494], ["Sc", 0.8928, 0.9008, 0.7038], ["Sc", 0.3427, 0.9157, 0.8827], ["O", 0.3267, 0.655, 0.9644], ["O", 0.8348, 0.5168, 0.6764], ["Sc", 0.1832, 0.5402, 0.869], ["O", 0.5672, 0.0646, 0.7459], ["O", 0.0118, 0.0204, 0.6257], ["Sc", 0.5165, 0.276, 0.886], ["O", 0.5167, 0.8667, 0.6806], ["O", 0.3439, 0.5381, 0.6825], ["Sc", 0.1208, 0.2314, 0.8165], ["O", 0.5545, 0.543, 0.7354], ["O", 0.2444, 0.5127, 0.9082], ["O", 0.5193, 0.5431, 0.7949], ["O", 0.9979, 0.5114, 0.9647], ["Sc", 0.0287, 0.2165, 0.7464], ["O", 0.8679, 0.4897, 0.7891], ["O", 0.3116, 0.1774, 0.9096], ["Sc", 0.9995, 0.8029, 0.9419], ["Sc", 0.8432, 0.344, 0.6933], ["Sc", 0.3466, 0.8407, 0.6536], ["Sc", 0.652, 0.5192, 0.6494], ["Sc", 0.9277, 0.8423, 0.8219], ["O", 0.5048, 0.0057, 0.6269], ["Sc", 0.6355, 0.7183, 0.7629], ["O", 0.5673, 0.3096, 0.7832], ["O", 0.3214, 0.9925, 0.6773], ["O", 0.3422, 0.1603, 0.6268], ["Sc", 0.3301, 0.0206, 0.9404], ["O", 0.8657, 0.6663, 0.9103], ["O", 0.0088, 0.0473, 0.8381], ["Ca", 0.3229, 0.3328, 0.6976], ["O", 0.1333, 0.1401, 0.6786], ["O", 0.1829, 0.8813, 0.9105], ["O", 0.3961, 0.9805, 0.8032], ["O", 0.0591, 0.8122, 0.854], ["Sc", 0.4039, 0.8956, 0.7653], ["O", 0.3437, 0.0594, 0.8564], ["O", 0.1815, 0.6537, 0.8018], ["Sc", 0.0015, 0.1786, 0.6546], ["O", 0.0066, 0.9732, 0.9623], ["O", 0.8331, 0.6609, 0.6246], ["Sc", 0.7043, 0.4983, 0.9346]]}, "structure_after_r2scan": {"lattice_angstrom": [[9.228, 5.328, 0.0], [-9.228, 5.328, 0.0], [0.0, 0.0, 46.458]], "sites_fractional": [["Si", 0.0016, 0.5013, 0.5906], ["Si", 0.1663, 0.8333, 0.5896], ["Si", 0.0003, 0.002, 0.5903], ["Si", 0.166, 0.3341, 0.5909], ["Si", 0.3328, 0.6673, 0.5897], ["Si", 0.3355, 0.1673, 0.591], ["Si", 0.4986, 0.5008, 0.5899], ["Si", 0.6663, 0.8322, 0.5901], ["Si", 0.5013, 0.0013, 0.5894], ["Si", 0.6647, 0.3335, 0.5905], ["Si", 0.833, 0.6662, 0.5895], ["Si", 0.8353, 0.1666, 0.59], ["C", 0.1665, 0.6676, 0.5763], ["C", 0.3339, 0.0002, 0.5767], ["C", 0.1687, 0.1684, 0.5773], ["C", 0.3319, 0.5004, 0.5769], ["C", 0.4997, 0.8338, 0.5765], ["C", 0.4992, 0.3333, 0.5766], ["C", 0.6669, 0.6668, 0.5764], ["C", 0.8338, 0.9998, 0.5764], ["C", 0.6679, 0.1679, 0.5771], ["C", 0.8334, 0.4989, 0.5769], ["C", 0.0001, 0.8345, 0.5769], ["C", 0.0002, 0.3342, 0.5769], ["Si", 0.1665, 0.6667, 0.5357], ["Si", 0.3334, 0.9999, 0.5359], ["Si", 0.1673, 0.1673, 0.5362], ["Si", 0.3328, 0.4998, 0.536], ["Si", 0.4997, 0.8333, 0.5358], ["Si", 0.4995, 0.3331, 0.536], ["Si", 0.6668, 0.6667, 0.5358], ["Si", 0.8335, 0.9998, 0.5359], ["Si", 0.6669, 0.167, 0.536], ["Si", 0.8331, 0.4993, 0.536], ["Si", 0.9998, 0.8336, 0.5359], ["Si", 1.0, 0.3335, 0.5361], ["C", 0.1667, 0.5, 0.5222], ["C", 0.3333, 0.8333, 0.5222], ["C", 0.1667, 1.0, 0.5222], ["C", 0.3333, 0.3333, 0.5222], ["C", 0.5, 0.6667, 0.5222], ["C", 0.5, 0.1667, 0.5222], ["C", 0.6667, 0.5, 0.5222], ["C", 0.8333, 0.8333, 0.5222], ["C", 0.6667, 1.0, 0.5222], ["C", 0.8333, 0.3333, 0.5222], ["C", 0.0, 0.6667, 0.5222], ["C", 0.0, 0.1667, 0.5222], ["Si", 0.1667, 0.5, 0.4815], ["Si", 0.3333, 0.8333, 0.4815], ["Si", 0.1667, 1.0, 0.4815], ["Si", 0.3333, 0.3333, 0.4815], ["Si", 0.5, 0.6667, 0.4815], ["Si", 0.5, 0.1667, 0.4815], ["Si", 0.6667, 0.5, 0.4815], ["Si", 0.8333, 0.8333, 0.4815], ["Si", 0.6667, 1.0, 0.4815], ["Si", 0.8333, 0.3333, 0.4815], ["Si", 0.0, 0.6667, 0.4815], ["Si", 0.0, 0.1667, 0.4815], ["C", 0.1667, 0.6667, 0.4679], ["C", 0.3333, 0.0, 0.4679], ["C", 0.1667, 0.1667, 0.4679], ["C", 0.3333, 0.5, 0.4679], ["C", 0.5, 0.8333, 0.4679], ["C", 0.5, 0.3333, 0.4679], ["C", 0.6667, 0.6667, 0.4679], ["C", 0.8333, 0.0, 0.4679], ["C", 0.6667, 0.1667, 0.4679], ["C", 0.8333, 0.5, 0.4679], ["C", 0.0, 0.8333, 0.4679], ["C", 0.0, 0.3333, 0.4679], ["Si", 0.1667, 0.6667, 0.4273], ["Si", 0.3333, 0.0, 0.4273], ["Si", 0.1667, 0.1667, 0.4273], ["Si", 0.3333, 0.5, 0.4273], ["Si", 0.5, 0.8333, 0.4273], ["Si", 0.5, 0.3333, 0.4273], ["Si", 0.6667, 0.6667, 0.4273], ["Si", 0.8333, 0.0, 0.4273], ["Si", 0.6667, 0.1667, 0.4273], ["Si", 0.8333, 0.5, 0.4273], ["Si", 0.0, 0.8333, 0.4273], ["Si", 0.0, 0.3333, 0.4273], ["C", 1.0, 0.5, 0.4138], ["C", 0.1667, 0.8333, 0.4138], ["C", 0.0, 0.0, 0.4138], ["C", 0.1667, 0.3333, 0.4138], ["C", 0.3333, 0.6667, 0.4138], ["C", 0.3333, 0.1667, 0.4138], ["C", 0.5, 0.5, 0.4138], ["C", 0.6667, 0.8333, 0.4138], ["C", 0.5, 1.0, 0.4138], ["C", 0.6667, 0.3333, 0.4138], ["C", 0.8333, 0.6667, 0.4138], ["C", 0.8333, 0.1667, 0.4138], ["Si", 1.0, 0.5, 0.3731], ["Si", 0.1667, 0.8333, 0.3731], ["Si", 0.0, 0.0, 0.3731], ["Si", 0.1667, 0.3333, 0.3731], ["Si", 0.3333, 0.6667, 0.3731], ["Si", 0.3333, 0.1667, 0.3731], ["Si", 0.5, 0.5, 0.3731], ["Si", 0.6667, 0.8333, 0.3731], ["Si", 0.5, 1.0, 0.3731], ["Si", 0.6667, 0.3333, 0.3731], ["Si", 0.8333, 0.6667, 0.3731], ["Si", 0.8333, 0.1667, 0.3731], ["C", 0.1667, 0.6667, 0.3595], ["C", 0.3333, 0.0, 0.3595], ["C", 0.1667, 0.1667, 0.3595], ["C", 0.3333, 0.5, 0.3595], ["C", 0.5, 0.8333, 0.3595], ["C", 0.5, 0.3333, 0.3595], ["C", 0.6667, 0.6667, 0.3595], ["C", 0.8333, 0.0, 0.3595], ["C", 0.6667, 0.1667, 0.3595], ["C", 0.8333, 0.5, 0.3595], ["C", 0.0, 0.8333, 0.3595], ["C", 0.0, 0.3333, 0.3595], ["H", 0.1667, 0.6667, 0.3365], ["H", 0.3333, 0.0, 0.3365], ["H", 0.1667, 0.1667, 0.3365], ["H", 0.3333, 0.5, 0.3365], ["H", 0.5, 0.8333, 0.3365], ["H", 0.5, 0.3333, 0.3365], ["H", 0.6667, 0.6667, 0.3365], ["H", 0.8333, 0.0, 0.3365], ["H", 0.6667, 0.1667, 0.3365], ["H", 0.8333, 0.5, 0.3365], ["H", 0.0, 0.8333, 0.3365], ["H", 0.0, 0.3333, 0.3365], ["Si", 0.9965, 0.5015, 0.9999], ["Si", 0.1686, 0.8337, 0.0013], ["Si", 0.9988, 0.9933, 0.9971], ["Si", 0.1675, 0.3305, 0.0003], ["Si", 0.3326, 0.6657, 0.9999], ["Si", 0.3337, 0.1684, 0.0009], ["Si", 0.5005, 0.4993, 0.9998], ["Si", 0.6659, 0.833, 0.9974], ["Si", 0.4999, 0.0023, 0.9998], ["Si", 0.6655, 0.3319, 0.0009], ["Si", 0.8298, 0.6631, 0.0015], ["Si", 0.8329, 0.1666, 0.9978], ["C", 0.1665, 0.6659, 0.0135], ["C", 0.334, 0.0018, 0.0138], ["C", 0.1638, 0.1627, 0.0127], ["C", 0.3336, 0.499, 0.0133], ["C", 0.4992, 0.834, 0.0122], ["C", 0.5001, 0.3336, 0.0138], ["C", 0.6649, 0.6668, 0.0133], ["C", 0.8345, 0.9998, 0.0111], ["C", 0.6674, 0.1661, 0.0133], ["C", 0.831, 0.4977, 0.0142], ["C", 0.9991, 0.8305, 0.0135], ["C", 0.0003, 0.3335, 0.0121], ["Si", 0.1666, 0.6663, 0.0542], ["Si", 0.3337, 0.0004, 0.0544], ["Si", 0.1653, 0.1654, 0.0538], ["Si", 0.3336, 0.5, 0.0541], ["Si", 0.5, 0.8335, 0.0535], ["Si", 0.5001, 0.3335, 0.0544], ["Si", 0.666, 0.6668, 0.0539], ["Si", 0.8337, 0.9999, 0.0529], ["Si", 0.6669, 0.1663, 0.054], ["Si", 0.833, 0.4993, 0.0545], ["Si", 0.9996, 0.8331, 0.0541], ["Si", 0.9998, 0.333, 0.0536], ["C", 0.1667, 0.5, 0.0676], ["C", 0.3333, 0.8333, 0.0676], ["C", 0.1667, 1.0, 0.0676], ["C", 0.3333, 0.3333, 0.0676], ["C", 0.5, 0.6667, 0.0676], ["C", 0.5, 0.1667, 0.0676], ["C", 0.6667, 0.5, 0.0676], ["C", 0.8333, 0.8333, 0.0676], ["C", 0.6667, 1.0, 0.0676], ["C", 0.8333, 0.3333, 0.0676], ["C", 0.0, 0.6667, 0.0676], ["C", 0.0, 0.1667, 0.0676], ["Si", 0.1667, 0.5, 0.1084], ["Si", 0.3333, 0.8333, 0.1084], ["Si", 0.1667, 1.0, 0.1084], ["Si", 0.3333, 0.3333, 0.1084], ["Si", 0.5, 0.6667, 0.1084], ["Si", 0.5, 0.1667, 0.1084], ["Si", 0.6667, 0.5, 0.1084], ["Si", 0.8333, 0.8333, 0.1084], ["Si", 0.6667, 1.0, 0.1084], ["Si", 0.8333, 0.3333, 0.1084], ["Si", 0.0, 0.6667, 0.1084], ["Si", 0.0, 0.1667, 0.1084], ["C", 0.1667, 0.6667, 0.122], ["C", 0.3333, 0.0, 0.122], ["C", 0.1667, 0.1667, 0.122], ["C", 0.3333, 0.5, 0.122], ["C", 0.5, 0.8333, 0.122], ["C", 0.5, 0.3333, 0.122], ["C", 0.6667, 0.6667, 0.122], ["C", 0.8333, 0.0, 0.122], ["C", 0.6667, 0.1667, 0.122], ["C", 0.8333, 0.5, 0.122], ["C", 0.0, 0.8333, 0.122], ["C", 0.0, 0.3333, 0.122], ["Si", 0.1667, 0.6667, 0.1626], ["Si", 0.3333, 0.0, 0.1626], ["Si", 0.1667, 0.1667, 0.1626], ["Si", 0.3333, 0.5, 0.1626], ["Si", 0.5, 0.8333, 0.1626], ["Si", 0.5, 0.3333, 0.1626], ["Si", 0.6667, 0.6667, 0.1626], ["Si", 0.8333, 0.0, 0.1626], ["Si", 0.6667, 0.1667, 0.1626], ["Si", 0.8333, 0.5, 0.1626], ["Si", 0.0, 0.8333, 0.1626], ["Si", 0.0, 0.3333, 0.1626], ["C", 1.0, 0.5, 0.176], ["C", 0.1667, 0.8333, 0.176], ["C", 0.0, 0.0, 0.176], ["C", 0.1667, 0.3333, 0.176], ["C", 0.3333, 0.6667, 0.176], ["C", 0.3333, 0.1667, 0.176], ["C", 0.5, 0.5, 0.176], ["C", 0.6667, 0.8333, 0.176], ["C", 0.5, 1.0, 0.176], ["C", 0.6667, 0.3333, 0.176], ["C", 0.8333, 0.6667, 0.176], ["C", 0.8333, 0.1667, 0.176], ["Si", 1.0, 0.5, 0.2168], ["Si", 0.1667, 0.8333, 0.2168], ["Si", 0.0, 0.0, 0.2168], ["Si", 0.1667, 0.3333, 0.2168], ["Si", 0.3333, 0.6667, 0.2168], ["Si", 0.3333, 0.1667, 0.2168], ["Si", 0.5, 0.5, 0.2168], ["Si", 0.6667, 0.8333, 0.2168], ["Si", 0.5, 1.0, 0.2168], ["Si", 0.6667, 0.3333, 0.2168], ["Si", 0.8333, 0.6667, 0.2168], ["Si", 0.8333, 0.1667, 0.2168], ["C", 0.1667, 0.6667, 0.2304], ["C", 0.3333, 0.0, 0.2304], ["C", 0.1667, 0.1667, 0.2304], ["C", 0.3333, 0.5, 0.2304], ["C", 0.5, 0.8333, 0.2304], ["C", 0.5, 0.3333, 0.2304], ["C", 0.6667, 0.6667, 0.2304], ["C", 0.8333, 0.0, 0.2304], ["C", 0.6667, 0.1667, 0.2304], ["C", 0.8333, 0.5, 0.2304], ["C", 0.0, 0.8333, 0.2304], ["C", 0.0, 0.3333, 0.2304], ["H", 0.1667, 0.6667, 0.2534], ["H", 0.3333, 0.0, 0.2534], ["H", 0.1667, 0.1667, 0.2534], ["H", 0.3333, 0.5, 0.2534], ["H", 0.5, 0.8333, 0.2534], ["H", 0.5, 0.3333, 0.2534], ["H", 0.6667, 0.6667, 0.2534], ["H", 0.8333, 0.0, 0.2534], ["H", 0.6667, 0.1667, 0.2534], ["H", 0.8333, 0.5, 0.2534], ["H", 0.0, 0.8333, 0.2534], ["H", 0.0, 0.3333, 0.2534], ["O", 0.7789, 0.6828, 0.7884], ["Sc", 0.9852, 0.6538, 0.6519], ["Sc", 0.0008, 0.4295, 0.8122], ["Sc", 0.3348, 0.3221, 0.9362], ["Sc", 0.1641, 0.0099, 0.6517], ["Ca", 0.1205, 0.9949, 0.8773], ["O", 0.8268, 0.6525, 0.9662], ["Sc", 0.6929, 0.51, 0.7101], ["O", 0.1779, 0.8427, 0.9659], ["O", 0.6906, 0.6601, 0.6808], ["O", 0.0241, 0.8338, 0.6807], ["Sc", 0.1809, 0.5, 0.6541], ["Sc", 0.8842, 0.5855, 0.8723], ["O", 0.8236, 0.1755, 0.9625], ["O", 0.5191, 0.4388, 0.911], ["O", 0.8368, 0.1573, 0.6254], ["O", 0.8357, 0.1961, 0.7314], ["O", 0.3081, 0.7174, 0.8599], ["O", 0.6663, 0.1536, 0.6792], ["O", 0.1788, 0.3345, 0.9641], ["Sc", 0.3969, 0.3359, 0.7687], ["O", 0.3372, 0.1765, 0.9652], ["O", 0.2734, 0.195, 0.8031], ["O", 0.7599, 0.6051, 0.844], ["O", 0.8464, 0.6887, 0.7319], ["O", 0.8199, 0.0045, 0.6802], ["O", 0.3257, 0.6705, 0.6253], ["O", 0.9817, 0.4736, 0.8565], ["O", 0.184, 0.7806, 0.7442], ["O", 0.6517, 0.3323, 0.6261], ["Sc", 0.6651, 0.0083, 0.7128], ["O", 0.7493, 0.3815, 0.7298], ["O", 0.1729, 0.6843, 0.675], ["Ca", 0.3746, 0.607, 0.8132], ["O", 0.6638, 0.3315, 0.9651], ["O", 0.0156, 0.5149, 0.626], ["Ca", 0.5046, 0.6675, 0.9353], ["O", 0.0582, 0.8121, 0.7983], ["O", 0.5014, 0.5039, 0.6247], ["O", 0.4916, 0.0574, 0.908], ["O", 0.6558, 0.8235, 0.963], ["O", 0.9855, 0.2462, 0.7911], ["O", 0.5314, 0.3502, 0.6796], ["Sc", 0.1811, 0.8307, 0.7032], ["O", 0.1788, 0.3918, 0.8373], ["Sc", 0.6646, 0.4709, 0.8101], ["Sc", 0.1969, 0.7953, 0.8246], ["O", 0.7079, 0.3415, 0.9085], ["O", 0.4994, 0.4911, 0.9639], ["Sc", 0.5117, 0.1831, 0.6563], ["O", 0.166, 0.8341, 0.6258], ["O", 0.5522, 0.3002, 0.8445], ["O", 0.6613, 0.8359, 0.6249], ["O", 0.1557, 0.3358, 0.6265], ["O", 0.9495, 0.9901, 0.7383], ["O", 0.6458, 0.8094, 0.724], ["Sc", 0.9525, 0.6745, 0.7662], ["O", 0.4787, 0.7411, 0.775], ["O", 0.4977, 0.0212, 0.9642], ["Sc", 0.1475, 0.4861, 0.9463], ["O", 0.223, 0.288, 0.7454], ["Sc", 0.6714, 0.18, 0.9398], ["Sc", 0.7041, 0.2474, 0.7598], ["O", 0.0178, 0.3416, 0.6775], ["Sc", 0.4148, 0.1385, 0.8173], ["Sc", 0.5253, 0.6905, 0.6887], ["Sc", 0.6798, 0.9939, 0.6488], ["Sc", 0.8656, 0.8609, 0.705], ["Sc", 0.3413, 0.8936, 0.8834], ["O", 0.3228, 0.6496, 0.964], ["O", 0.8323, 0.5024, 0.6769], ["Sc", 0.1746, 0.5071, 0.87], ["O", 0.5494, 0.0347, 0.7454], ["O", 0.0102, 0.0128, 0.6257], ["Sc", 0.5134, 0.2651, 0.8875], ["O", 0.5099, 0.8634, 0.6781], ["O", 0.3358, 0.5279, 0.6821], ["Sc", 0.1011, 0.1945, 0.8181], ["O", 0.5251, 0.491, 0.7362], ["O", 0.2374, 0.4802, 0.9094], ["O", 0.4982, 0.5037, 0.7953], ["O", 0.9963, 0.51, 0.9645], ["Sc", 0.0082, 0.1832, 0.7482], ["O", 0.8477, 0.4533, 0.7901], ["O", 0.3039, 0.1664, 0.9082], ["Sc", 0.9959, 0.7956, 0.9428], ["Sc", 0.8411, 0.3304, 0.6943], ["Sc", 0.3442, 0.8352, 0.6502], ["Sc", 0.6526, 0.5104, 0.6481], ["Sc", 0.907, 0.8008, 0.8243], ["O", 0.5054, 0.0048, 0.6259], ["Sc", 0.6184, 0.6777, 0.7606], ["O", 0.547, 0.2713, 0.7833], ["O", 0.3271, 0.9914, 0.6759], ["O", 0.3398, 0.1545, 0.6265], ["Sc", 0.3278, 0.0155, 0.9401], ["O", 0.8634, 0.659, 0.9109], ["O", 0.9893, 0.0095, 0.8394], ["Ca", 0.3206, 0.3304, 0.7], ["O", 0.144, 0.1441, 0.6771], ["O", 0.1844, 0.8679, 0.9105], ["O", 0.3759, 0.9404, 0.8022], ["O", 0.037, 0.7723, 0.855], ["Sc", 0.3864, 0.8586, 0.7648], ["O", 0.314, 0.0059, 0.8539], ["O", 0.1692, 0.6163, 0.8036], ["Sc", 0.0007, 0.1694, 0.6549], ["O", 0.0047, 0.9694, 0.9621], ["O", 0.8351, 0.6574, 0.6249], ["Sc", 0.6999, 0.4932, 0.9353]]}, "definitions": "The barrier for holes is the channel's valence edge less the insulator's, and that for electrons is the insulator's conduction edge less the channel's. By our own rule, the glass's valence edge passes over one filled level for every 20 anions, which in oxides usually puts it 0.2 to 0.7 eV under the highest, and with nitrogen can put it further. Its conduction edge passes over up to as many empty levels that are spread over fewer than ten atoms.", "run_times": ["r²SCAN and HSE06 on the channel's crystal (8 atoms): 8 s on 16 vCPUs (Intel Xeon).", "melt, quench and vibrations of the glass with PET-MAD, 6 runs (108 atoms): 1,963 to 2,852 s each on 4 vCPUs (AMD EPYC).", "r²SCAN relaxation of the glass in the DFT code, 6 runs (108 atoms): 158 to 622 s each on 16 vCPUs (AMD EPYC, Intel Xeon).", "levels of the glass in the DFT code, once with HSE06 and twice with dielectric-dependent PBE0, 6 runs (108 atoms): 505 to 975 s each on 16 vCPUs (AMD EPYC, Intel Xeon).", "melt and quench of the insulator on the channel with PET-MAD, 10 runs (278 atoms): 861 to 1,828 s each on 16 vCPUs (AMD EPYC, Intel Xeon).", "r²SCAN relaxation of the stack in the DFT code, 10 runs (374 atoms): 223 to 582 s each on 16 vCPUs (Intel Xeon)."]}